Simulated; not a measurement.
{"series": "cyclo[CH2CH2CH2CHCHCH]*, on the clean faces of conductors", "what_changes": "the face", "about": "These values are gathered from the members' own records, and the series may have further members that aren't given here. A pair of members is compared in the methods that have both. The methods disagree on it if two put it in opposite orders, each by more than any stated margin, and it's otherwise too close to tell if one is within that margin. Signs are counted likewise. A percentage is null where the mean size is within the margin. Agreement between methods doesn't show that they're right.", "quantities": [{"quantity": "the energy of 6 CH4(g) → cyclo[CH2CH2CH2CHCHCH]* + 7.5 H2(g), in eV", "methods_and_checks": ["Plane-wave PAW DFT. rev-vdW-DF2 made the structures and vibrations, from starts that learned potentials proposed, and r²SCAN+rVV10, optB88-vdW and RPBE are single points on those structures. optB88-vdW is close kin to rev-vdW-DF2, so their agreement shows little, and RPBE has no dispersion, so it binds large fragments too weakly. A star marks what is adsorbed. Each fragment is alone in its cell on a clean face, where a film that grows is crowded and rough. Energies are electronic, with no zero-point energy unless they say so. Against 9 binding energies of H, O and small molecules on Ru, Rh and Ir, derived from measurements, the mean absolute error was 0.33 eV (29% of the mean size) in rev-vdW-DF2, 0.49 (43%) in r²SCAN+rVV10, 0.33 (29%) in optB88-vdW and 0.29 (25%) in RPBE. In rev-vdW-DF2, all of them were too strong. RPBE's error is mostly that of NH₃ and two alkanes, which it binds too weakly or not at all. In rev-vdW-DF2, 7 differences between them of over 0.2 eV (0.61 on average) were 25% off, and 100% had the right sign. So rev-vdW-DF2 missed our pass mark (0.2 eV and 25%, with differences under 50% off and 85% right in sign). Trends between faces are barely tested. No measured case had a halogen, a precursor or a large ligand, or was on Mo or a compound."], "members": [{"member": "Al₃Ti(110)", "rev-vdW-DF2": 4.95, "r²SCAN+rVV10": 5.69, "optB88-vdW": 4.87, "RPBE": 6.62}, {"member": "C49-TiSi₂(021)", "note": "It moves an atom of the slab by 1.25 Å, so it doesn't simply lie on the face as that was cut.", "rev-vdW-DF2": 4.59, "r²SCAN+rVV10": 5.18, "optB88-vdW": 4.61, "RPBE": 6.88}, {"member": "C54-TiSi₂(111)", "rev-vdW-DF2": 5.06, "r²SCAN+rVV10": 5.76, "optB88-vdW": 5.0, "RPBE": 6.85}, {"member": "C54-TiSi₂(131)", "rev-vdW-DF2": 4.4, "r²SCAN+rVV10": 5.06, "optB88-vdW": 4.34, "RPBE": 6.41}, {"member": "Co(0001)", "rev-vdW-DF2": 4.39, "r²SCAN+rVV10": 5.11, "optB88-vdW": 4.44, "RPBE": 6.76}, {"member": "CsCl-type RuSi(110)", "rev-vdW-DF2": 4.83, "r²SCAN+rVV10": 5.52, "optB88-vdW": 4.86, "RPBE": 6.97}, {"member": "Cu(111)", "rev-vdW-DF2": 5.36, "r²SCAN+rVV10": 5.76, "optB88-vdW": 5.31, "RPBE": 7.47}, {"member": "Ir(100)", "rev-vdW-DF2": 3.48, "r²SCAN+rVV10": 3.88, "optB88-vdW": 3.54, "RPBE": 5.81}, {"member": "Ir(111)", "rev-vdW-DF2": 3.79, "r²SCAN+rVV10": 4.12, "optB88-vdW": 3.86, "RPBE": 6.18}, {"member": "Ir(211)", "rev-vdW-DF2": 2.95, "r²SCAN+rVV10": 3.3, "optB88-vdW": 2.98, "RPBE": 5.0}, {"member": "Mo(110)", "rev-vdW-DF2": 3.64, "r²SCAN+rVV10": 4.11, "optB88-vdW": 3.77, "RPBE": 5.95}, {"member": "Mo(111)", "rev-vdW-DF2": 3.92, "r²SCAN+rVV10": 4.38, "optB88-vdW": 3.95, "RPBE": 6.07}, {"member": "Mo(321)", "rev-vdW-DF2": 3.35, "r²SCAN+rVV10": 3.77, "optB88-vdW": 3.38, "RPBE": 5.36}, {"member": "Mo₃Si(110)", "rev-vdW-DF2": 4.59, "r²SCAN+rVV10": 5.26, "optB88-vdW": 4.56, "RPBE": 6.56}, {"member": "Mo₅Si₃(110)", "rev-vdW-DF2": 4.51, "r²SCAN+rVV10": 5.15, "optB88-vdW": 4.51, "RPBE": 6.55}, {"member": "Ni(111)", "rev-vdW-DF2": 4.31, "r²SCAN+rVV10": 4.88, "optB88-vdW": 4.32, "RPBE": 6.62}, {"member": "Pt(111)", "rev-vdW-DF2": 3.81, "r²SCAN+rVV10": 4.17, "optB88-vdW": 3.84, "RPBE": 6.15}, {"member": "Rh(100)", "rev-vdW-DF2": 3.74, "r²SCAN+rVV10": 4.11, "optB88-vdW": 3.75, "RPBE": 6.03}, {"member": "Rh(111)", "rev-vdW-DF2": 3.86, "r²SCAN+rVV10": 4.24, "optB88-vdW": 3.89, "RPBE": 6.22}, {"member": "Rh(211)", "rev-vdW-DF2": 3.4, "r²SCAN+rVV10": 3.82, "optB88-vdW": 3.38, "RPBE": 5.45}, {"member": "Ru(0001)", "rev-vdW-DF2": 3.72, "r²SCAN+rVV10": 4.12, "optB88-vdW": 3.81, "RPBE": 6.12}, {"member": "Ru(10-11)", "rev-vdW-DF2": 3.65, "r²SCAN+rVV10": 4.03, "optB88-vdW": 3.84, "RPBE": 6.16}, {"member": "Ru(10-15)", "rev-vdW-DF2": 3.34, "r²SCAN+rVV10": 3.76, "optB88-vdW": 3.32, "RPBE": 5.44}, {"member": "RuAl(100)", "rev-vdW-DF2": 4.49, "r²SCAN+rVV10": 5.28, "optB88-vdW": 4.41, "RPBE": 6.2}, {"member": "RuAl(110)", "rev-vdW-DF2": 4.15, "r²SCAN+rVV10": 4.67, "optB88-vdW": 4.25, "RPBE": 6.28}, {"member": "TiN(100)", "rev-vdW-DF2": 4.9, "r²SCAN+rVV10": 5.37, "optB88-vdW": 4.72, "RPBE": 6.92}, {"member": "TiSi(210)", "rev-vdW-DF2": 4.85, "r²SCAN+rVV10": 5.57, "optB88-vdW": 4.81, "RPBE": 6.85}, {"member": "Ti₅Si₃(0001)", "note": "It has no spin in r²SCAN+rVV10, which would make the slab a stronger magnet. Its energy includes rev-vdW-DF2's change with spin less the clean slab's, of -0.04 eV. It had the program's warning on its electronic state: unconfirmed state.", "rev-vdW-DF2": 3.79, "r²SCAN+rVV10": 4.42, "optB88-vdW": 3.81, "RPBE": 5.94}, {"member": "W(110)", "rev-vdW-DF2": 3.62, "r²SCAN+rVV10": 3.95, "optB88-vdW": 3.8, "RPBE": 5.9}, {"member": "hexagonal MoSi₂(10-11)", "rev-vdW-DF2": 4.8, "r²SCAN+rVV10": 5.44, "optB88-vdW": 4.74, "RPBE": 6.58}, {"member": "tetragonal MoSi₂(110)", "rev-vdW-DF2": 4.44, "r²SCAN+rVV10": 5.12, "optB88-vdW": 4.53, "RPBE": 6.71}, {"member": "tetragonal MoSi₂(112)", "rev-vdW-DF2": 4.3, "r²SCAN+rVV10": 4.93, "optB88-vdW": 4.28, "RPBE": 6.17}, {"member": "tetragonal WSi₂(112)", "rev-vdW-DF2": 4.32, "r²SCAN+rVV10": 4.95, "optB88-vdW": 4.23, "RPBE": 6.04}, {"member": "β-Mo₂N(001)", "rev-vdW-DF2": 3.63, "r²SCAN+rVV10": 4.14, "optB88-vdW": 3.72, "RPBE": 6.15}, {"member": "γ-TiAl(110)", "rev-vdW-DF2": 5.06, "r²SCAN+rVV10": 5.8, "optB88-vdW": 4.98, "RPBE": 6.73}], "agreement": {"margin": 0.05, "all methods but RPBE": {"on_each_member's_sign": {"agree": 35, "disagree": 0}, "on_each_pair's_order": {"agree": 525, "disagree": 11, "too_close_to_tell": 59}}, "all methods": {"on_each_member's_sign": {"agree": 35, "disagree": 0}, "on_each_pair's_order": {"agree": 466, "disagree": 60, "too_close_to_tell": 69}}, "r²SCAN+rVV10 against rev-vdW-DF2": {"on_each_member's_sign": {"agree": 35, "disagree": 0}, "on_each_pair's_order": {"agree": 545, "disagree": 4, "too_close_to_tell": 46}, "mean_difference": 0.538, "mean_absolute_difference_as_percent_of_the_mean_size": 12.9, "mean_absolute_difference_in_changes_between_members_as_percent_of_their_mean_size": 24.0}, "optB88-vdW against rev-vdW-DF2": {"on_each_member's_sign": {"agree": 35, "disagree": 0}, "on_each_pair's_order": {"agree": 537, "disagree": 2, "too_close_to_tell": 56}, "mean_difference": 0.012, "mean_absolute_difference_as_percent_of_the_mean_size": 1.5, "mean_absolute_difference_in_changes_between_members_as_percent_of_their_mean_size": 12.7}, "RPBE against rev-vdW-DF2": {"on_each_member's_sign": {"agree": 35, "disagree": 0}, "on_each_pair's_order": {"agree": 482, "disagree": 43, "too_close_to_tell": 70}, "mean_difference": 2.12, "mean_absolute_difference_as_percent_of_the_mean_size": 50.8, "mean_absolute_difference_in_changes_between_members_as_percent_of_their_mean_size": 39.7}}}]}